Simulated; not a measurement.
{"formula": "CdCr2O4", "space_group": "Fd-3m", "property": "dielectric response", "method": {"name": "r²SCAN+U (U = 1 eV on Cr) finite displacements for the vibrations and the Born charges, by forces and Berry phases, and HSE06 perturbation theory for the electronic permittivity, at 0 K, in its magnetic order", "program": "dft", "known_error": "In our tests of this method on magnetic insulators in which HSE06 gave a value, most of them with a U, the electronic permittivity was typically 5% from the measured one (12 crystals, whose mean errors reached 10%), and the static one typically 7% (15, many measured at room temperature, whose mean errors reached 21%)."}, "notes": ["Perturbation theory here doesn't take r²SCAN with spin, so the electronic permittivity is HSE06's, on the same structure.", "The indices and the reflectance, at normal incidence, hold well below the gap and above the vibrations, and the polarisability is by Clausius and Mossotti's relation.", "Tensors have x along a and y in the plane of a and b, and a Born tensor is that of the atom at its site's listed position, with a row for each direction of the field.", "The listed frequencies are harmonic, at Γ and transverse, with each degenerate set given once. Stability away from Γ wasn't calculated.", "The remaining notes are on the crystal's structure and ground state.", "In our tests on oxides, the gap in r²SCAN with a U missed measured ones by 0.5 eV on average, and was about as often too wide as too narrow.", "r²SCAN+U can choose the wrong magnetic order, or give one to a crystal that really has none."], "values": {"static_permittivity": 9.89, "electronic_permittivity": 4.48, "ionic_permittivity": 5.42, "refractive_index": 2.12, "principal_refractive_indices": [2.116, 2.116, 2.116], "birefringence": 0.0, "reflectance_below_the_gap": 0.128, "electronic_polarisability_Å3_per_formula_unit": 10.3, "static_permittivity_tensor": [[9.89, 0, 0], [0, 9.89, 0], [0, 0, 9.89]], "electronic_permittivity_tensor": [[4.48, 0, 0], [0, 4.48, 0], [0, 0, 4.48]], "born_charges_e": [{"site": "Cd", "mean": 2.38}, {"site": "Cr", "mean": 3.1, "tensor": [[3.1, 0.73, 0.73], [0.73, 3.1, 0.73], [0.73, 0.73, 3.1]]}, {"site": "O", "mean": -2.15, "tensor": [[-2.15, 0.06, 0.06], [0.06, -2.15, 0.06], [0.06, 0.06, -2.15]]}], "infrared_active_frequencies_cm-1": [154, 372, 456, 597], "permittivity_that_each_adds": [0.84, 0.85, 3.2, 0.53], "other_optical_frequencies_cm-1": [132, 200, 316, 399, 419, 443, 463, 472, 490, 594, 665, 692], "highest_polar_longitudinal_frequency_cm-1": 689}, "measured": ["The measured highest Raman-active phonon that isn't an LO mode is 647 cm⁻¹, at 290 K, by Raman scattering, on a single crystal (Kant et al., Physical Review B, 2009).", "The measured electronic permittivity is 4.6, by infrared reflectivity, on a single crystal (Kant et al., arXiv:0906.3639, 2009).", "A measured frequency includes anharmonicity, which a harmonic one leaves out, and a mode that the measurement doesn't see can lie higher.", "Measured: electronic permittivity 4.6 (cubic spinel, single crystal, infrared reflectivity fit).", "Measured: highest zone-centre phonon 647 cm⁻¹ (cubic spinel, single crystal, 290 K, Raman scattering)."], "structure": {"origin_choice": 2, "cell": {"a": 8.625}, "sites": [["Cd", "8a", 0.125, 0.125, 0.125], ["Cr", "16d", 0.5, 0.5, 0.5], ["O", "32e", 0.2685, 0.2685, 0.2685]], "relaxed_in": "r²SCAN+U (U = 1 eV on Cr)", "starting_structure": "a measured one from the Crystallography Open Database"}, "ground_state": {"method": "r²SCAN+U", "program": "dft", "energy_above_hull_meV_per_atom": 0, "magnetic_order": "ferromagnetic"}, "notes_on_the_results": {"notes": ["Of the 5.42 that the ions add to the mean permittivity, 3.20 comes from the vibration at 456 cm⁻¹ (kinetic energy 67% O and 32% Cr), 0.85 from that at 372 cm⁻¹ (86% Cr) and 0.84 from that at 154 cm⁻¹ (53% Cd, 31% Cr and 16% O). The polar vibrations' mean frequency, weighted by what each adds and taken over inverse squares, is 304 cm⁻¹.", "The lowest optical vibration's kinetic energy is 97% Cd, and the highest one's 100% O.", "The structure's symmetry forbids piezoelectricity.", "For comparison, the crystal was relaxed again and calculated wholly in PBEsol, with a U of 2.8 eV on Cr. Its volume there is 0.7% smaller. Its gap on the k-mesh is then 2.08 eV. That gives a mean electronic permittivity of 5.52 and a static one of 10.6, with the lowest vibration at 128 cm⁻¹. That relaxation, and any run in PBEsol with phonons or Berry phases, count in this record's times, but not in its values."]}, "run_times": {"this_property": ["r²SCAN+U finite-difference Γ-point phonons with their ground state (14 atoms, 5×5×5 k-mesh, spin-polarised): 87 s on 16 vCPUs (Intel Xeon).", "r²SCAN+U single point with Berry-phase polarisation, 5 runs (14 atoms, 5×5×5 k-mesh, spin-polarised): 17 to 62 s each on 4 vCPUs (Intel Xeon), summing to 3.7 min.", "HSE06 single point (14 atoms, 3×3×3 k-mesh, spin-polarised): 23 s on 16 vCPUs (Intel Xeon).", "HSE06 DFPT permittivity and Born charges with their ground state (14 atoms, 3×3×3 k-mesh, further k-points of its own for the field's response, spin-polarised): 3.1 min on 16 vCPUs (Intel Xeon).", "PBEsol+U single point, 2 runs (14 atoms, spin-polarised): 6 s (4×4×4 k-mesh) and 10 s (6×6×6 k-mesh) on 4 vCPUs (AMD EPYC).", "PBEsol+U relaxation (14 atoms, 4×4×4 k-mesh, spin-polarised, 5 steps): 12 s on 4 vCPUs (AMD EPYC).", "PBEsol+U single point with band energies, 3 runs (14 atoms, 6×6×6 k-mesh, spin-polarised): from 12 s (bands at 18 k-points) to 16 s (bands at 33 k-points) on 4 vCPUs (AMD EPYC), summing to 43 s.", "PBEsol+U DFPT Γ-point phonons, permittivity and Born charges with their ground state (14 atoms, 5×5×5 k-mesh, further k-points of its own for the field's response, spin-polarised): 2.2 min on 16 vCPUs (Intel Xeon).", "Together these used 2.2 vCPU-hours."]}}